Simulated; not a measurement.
{"formula": "Ra2MnF6", "space_group": "P-3m1", "property": "magnetic ground state among collinear orders", "method": {"name": "r²SCAN+U (U = 1.7 eV on Mn)", "program": "dft", "known_error": "On oxides and halides with a U in our tests, it told rightly whether a magnet has a net moment or is an antiferromagnet in 158 of 184, missed measured ordered moments by 0.3 μB on average, and gave an order to 10 of 11 that really have none."}, "notes": ["The moments are spins alone, and a site's is that within a sphere whose radius is about 0.4 of its atom's shortest bond.", "The values with spin–orbit coupling rest on a further run, with no atom moved and the spins started along c. All the others leave it out.", "Nearly all the compounds of Ra from which the hull is built are copies of like elements' compounds, so a missing competing phase is likelier than usual.", "In our tests on five chlorides and bromides, the gap in r²SCAN with a U was up to 1.5 eV too narrow. We have tested no fluoride, whose gap may be several eV too narrow."], "caution": "Some of these results are doubtful; see the notes after them.", "structure": {"cell": {"a": 6.025, "c": 4.596}, "sites": [["Ra", "2d", "1/3", "2/3", 0.2696], ["Mn", "1a", 0, 0, 0], ["F", "6i", 0.1742, 0.8258, 0.7656]], "relaxed_in": "r²SCAN+U (U = 1.7 eV on Mn)", "starting_structure": "a guess, made by putting other elements into another crystal's structure, with its cell estimated from like compounds, by learned potentials and a fit to DFT's volumes"}, "values": {"magnetic_order": "antiferromagnetic", "kind_of_order_is_decided_in_this_method": false, "net_moment_μB_per_formula_unit": 0.0, "site_moments_μB": {"Mn": [4.25, -4.25], "F": [0.03, -0.03]}, "with_spin_orbit": {"sizes_of_spin_moments_μB": {"Mn": 4.25}}, "without_it_on_the_same_k_points": {"sizes_of_spin_moments_μB": {"Mn": 4.25}}, "list_of_orders": [{"order": "the ground state's order (spins opposed in all of the Mn–Mn pairs at 4.60 Å and 2/3 at 6.03 Å)", "energy_meV_per_magnetic_atom": -0.4}, {"order": "spins opposed in none of the Mn–Mn pairs at 4.60 Å and 2/3 at 6.03 Å", "energy_meV_per_magnetic_atom": -0.3}, {"order": "spins opposed in all of the Mn–Mn pairs at 4.60 Å and none at 6.03 Å", "energy_meV_per_magnetic_atom": -0.1}, {"order": "parallel spins", "energy_meV_per_magnetic_atom": 0}]}, "ground_state": {"method": "r²SCAN+U", "program": "dft", "energy_above_hull_meV_per_atom": 0}, "notes_on_the_results": {"notes": ["By their coarse meshes of k-points, the list's energies can be several meV off.", "The lowest orders that were compared lie within 1 meV per magnetic atom of each other, so in this method the crystal would order only below about 10 K, if at all, unless other pairs of spins couple more strongly.", "The magnetic order is undecided, since the lowest states are too close to rank with confidence. One of them has a net moment of 5.0 μB per formula unit, and the values are for another. Spins are opposed in all of the Mn–Mn pairs at 4.60 Å and in 2/3 at 6.03 Å. The spins form alternating (011) layers, 3.4 Å apart.", "This is the lowest state found from four collinear starts. The list's distances and energies, per Mn, are from rougher runs with fewer k-points, on the structure relaxed from parallel spins. With the full k-points, and relaxed only where that promised a gain, this state lies 0.4 meV per Mn below parallel spins. Relaxing this order promised next to no gain, so its structure is the one to which the parallel start relaxed. The gap depends on the order: in r²SCAN+U and on the same k-points, another state, with a net moment of 5.0 μB per formula unit, has a gap that is 0.18 eV narrower."]}}